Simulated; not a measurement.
{"formula": "La3FeC4", "space_group": "C2/m", "property": "relaxed structure and formation energy", "method": {"name": "r²SCAN", "program": "dft", "known_error": "On magnetic metals in our tests, it missed measured formation enthalpies by 0.08 eV per atom and volumes by 2% on average. Its competing phases and elements may have used any of our builds. Put on one zero, their energies agreed within 0.13 meV per atom in nine of ten, but about one magnetic run in fifty ended in another state."}, "notes": ["A learned potential took the relaxation's first steps, and DFT finished it. No distortion of lower symmetry was looked for, except any that an order of spins or orbitals brings, so the crystal may be unstable against one.", "The hull is built from a list of measured and predicted phases of these elements, in the same method. Most of those were relaxed by a learned potential and then loosely by DFT, which in a few left the potential's cell as it was.", "In our tests the cohesive energies of 22 transition metals missed by 0.4 eV per atom on average, and a compound carries its elements' errors in proportion.", "The states at the Fermi level are averaged over about 0.1 eV.", "A label such as La1 counts that element's sites, in the structure's order.", "The formation energy is relative to double hcp La, ferromagnetic bcc Fe and graphite.", "Our list of phases has no other structure of this formula, so none was compared.", "r²SCAN puts the magnetic metals Cr, Fe and Co too low in energy beside many of their compounds, so one that has been made can seem unstable, most of all where that element is among its competing phases. In our tests, the formation energies of CoSb, Co₂P, Zr₂Co, HfCo₂, FeGe, FeSi and Cr₃Si lay about 0.1 to 0.2 eV per atom above measured ones, but those of Pt's alloys with Cr or Fe (CrPt₃, FePt, FePt₃ and Fe₃Pt) lay about as far below.", "r²SCAN can give a metal moments that are too large, or that the real one lacks, and can choose the wrong order."], "caution": "Some of these results are doubtful; see the notes after them.", "structure": {"cell": {"a": 16.43, "b": 3.782, "c": 4.512, "beta": 99.37}, "sites": [["La", "2a", 0, 0, 0], ["La", "4i", 0.1739, 0, 0.7123], ["Fe", "2d", 0, 0.5, 0.5], ["C", "4i", 0.3352, 0, 0.7759], ["C", "4i", 0.4047, 0, 0.6584]], "relaxed_in": "r²SCAN", "before_relaxation": {"source": "a calculated one from the Alexandria database", "space_group": "C2/m", "cell": {"a": 16.677, "b": 3.796, "c": 4.371, "beta": 98.62}, "sites": [["La", "2a", 0, 0, 0], ["La", "4i", 0.1751, 0, 0.7139], ["Fe", "2d", 0, 0.5, 0.5], ["C", "4i", 0.3335, 0, 0.7732], ["C", "4i", 0.4038, 0, 0.6588]]}}, "values": {"formation_energy_eV_per_atom": -0.236, "energy_above_hull_meV_per_atom": 38, "cohesive_energy_eV_per_atom": 6.1, "band_gap_eV": 0.0, "states_at_fermi_level_per_eV_per_atom": 0.36, "unenhanced_sommerfeld_coefficient_mJ_per_K2_per_mol_of_atoms": 0.84, "density_g_per_cm3": 6.25, "volume_Å3_per_atom": 17.29, "magnetic_order": "antiferromagnetic", "kind_of_order_is_decided_in_this_method": false, "net_moment_μB_per_formula_unit": 0.0, "dimensions_of_bonding": 3, "is_polar": false, "nearest_neighbours_Å": {"C–C": 1.34, "Fe–C": 1.82, "La–C": 2.62}, "neighbours": {"La1": "4 C at 2.76 Å, 4 Fe at 2.94 Å and 6 La (2 at 3.33, 2 at 3.78 and 2 at 3.94 Å) [4 more C at 3.32 Å]", "La2": "7 C at 2.62 to 3.01 Å, 8 La (1 at 3.33 and 7 at 3.78 to 3.94 Å) and 2 Fe at 3.43 Å", "Fe": "2 C at 1.82 Å (180° apart) and 8 La (4 at 2.94 and 4 at 3.43 Å)", "C1": "1 C at 1.34 Å and 5 La (1 at 2.62, 2 at 2.89 and 2 at 3.01 Å)", "C2": "1 C at 1.34 Å, 1 Fe at 1.82 Å (C–C–Fe 180°) and 4 La (2 at 2.71 and 2 at 2.76 Å)"}, "shortest_distances_of_other_pairs_Å": {"Fe–Fe": 3.78}, "lowest_mixture_of_other_formulas": [{"formula": "La7Fe4C9", "space_group": "C2/m", "share_of_atoms": 0.625, "formation_energy_eV_per_atom": -0.253, "structure_is_by_analogy": true}, {"formula": "La4C7", "space_group": "P2_1/c", "share_of_atoms": 0.229, "formation_energy_eV_per_atom": -0.325, "structure_is_by_analogy": true}, {"formula": "LaC", "space_group": "P-1", "share_of_atoms": 0.146, "formation_energy_eV_per_atom": -0.287, "structure_is_from": "Alexandria"}], "energy_above_that_mixture_meV_per_atom": 38}, "notes_on_the_results": {"notes": ["Through its 4 C, La1 shares edges with 4 La, and corners with 4 La (La–C–La 173°). Through its 7 C, La2 shares faces with 2 La, edges with 7 La, and corners with 6 La. That count leaves out Fe.", "The relaxed crystal is itself among the listed phases, one from Alexandria.", "The magnetic order is undecided, since the lowest states are too close to rank with confidence."]}, "run_times": {"relaxation_and_ground_state": ["The learned potential PET-OMat, first guess at the structure, which DFT may not use (8 atoms): 9 s on 4 vCPUs (Intel Xeon).", "r²SCAN single point, 13 runs: from 9 s (8 atoms, 64 k-points, spin-polarised) to 3.7 min (16 atoms, 192 k-points, spin-polarised, light settings) on 4 vCPUs, summing to 13 min.", "r²SCAN single point, 6 runs (spin-polarised, light settings): from 9 s (8 atoms, 320 k-points) to 28 s (16 atoms, 168 k-points) on 16 vCPUs, summing to 87 s.", "r²SCAN single point, 2 runs (16 atoms, spin-polarised): 4 s (360 k-points) and 4 s (192 k-points, light settings) on one H100 GPU.", "r²SCAN relaxation, 2 runs (spin-polarised): 16 s (8 atoms, 320 k-points, 7 steps) and 26 s (16 atoms, 150 k-points, 5 steps) on 16 vCPUs (AMD EPYC).", "r²SCAN single point with band energies (16 atoms, 360 k-points, bands at 239 k-points, spin-polarised): 5 s on one H100 GPU.", "Together these used 89 vCPU-minutes and 12 s of an H100."]}}